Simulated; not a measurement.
{"film": "amorphous In–Ga–Zn oxide (In:Ga:Zn = 2:1:3)", "defect": "two H in an oxygen vacancy", "series": "Pairs of H in oxygen vacancies in amorphous In–Ga–Zn oxide (In:Ga:Zn = 2:1:3), from site to site", "method": "Plane-wave PAW DFT in our DFT code, at the one k-point (¼, ¼, ¼) and at the film's own fixed lattice. r²SCAN found the structures, with the middle of a smooth cutoff at 330 eV in the searches and then at 540 eV. HSE06, DD-PBE0 and HISS are single points at those structures, at 510 eV. DD-PBE0 has 1/ε∞ = 0.26 of exact exchange, by the film's calculated ε∞, and HISS is a double range-separated hybrid. An even number of electrons was relaxed without spin, and then tested for a lower magnetic state in r²SCAN, but in the hybrids only at saddles with a narrow gap. \"HSE06, relaxed\" is no single point, but has each structure converged again in HSE06. At each charge DFT relaxed starting structures about the site, and for a full shell that stayed there a learned potential proposed more. The lowest form at the site was taken, which needn't be the lowest in the cell. Where hops were searched, it then settled, step by step, into any lower minimum that it reaches with its electrons kept, either over less than 0.2 eV or, if that minimum is no hop away, by a way no higher than its lowest hop. Values are for the settled form unless they say otherwise. At charge 0 only forms with both H on metals were searched, and others may lie lower. At +2, which was searched less widely, the pair is H₂, or one H on metal with a hydroxyl near it. A formation energy has the Fermi level at the conduction edge, counts O from ½O₂ and H from ½H₂ at rest, and has Kumagai and Oba's correction for a charge's images. A level (q/q′) is the Fermi level at which those charges tie. Levels are counted from the same method's conduction edge in the perfect cell, with its atoms at rest, so a negative one is in the gap and a positive one in the band. That edge is at Γ, from a 2×2×2 mesh. Electrons that spread over more than a quarter of the atoms are the band's, and give no value. Atoms' shares and charges, lengths and harmonic wavenumbers are r²SCAN's. A free energy adds the ideal gas and three modes for each atom that comes or goes, and no other change in the film's vibrations or edges. To see whether the glass itself had relaxed, each full shell's form was undone, with any missing O put back in the best of up to 25 holes. A form one hop away wasn't, and may include such a gain. It's the end of one of the lowest few hops, and others may end lower. In, Ga and Zn count as bonded to O within 2.65, 2.35 and 2.5 Å, and to H within 2.45, 2.2 and 2.25. A bond to O is broken or made if it passes that by 0.15 Å on both sides. Coordinates are in Å from the O, the vacant site, the H or the middle of two H.", "film's_making": "The film is modelled by 7 cubic, periodic and stoichiometric cells of 162 atoms, with no surface and no hydrogen of their own. A learned potential cooled each from a melt, at 10 K/ps from 1,900 to 700 K, at no pressure. 3 more of this film's cells were dropped for beginning to crystallise. r²SCAN relaxed the cells to zero pressure, though a cube keeps a shear stress of about 1 GPa, and aged them: it put a vacancy (neutral, and +2) or a proton at each O, or a hydride beside each metal atom, relaxed, undid that and relaxed again, and kept any form that was over 0.04 eV lower with no O–O or metal–metal bond. A wider search can still find lower ones. A sputtered or ALD film isn't made so, and its structure may differ.", "known_errors": "At 34 sites r²SCAN's search was repeated with twice the effort and another seed. Of their 60 forms, 49 kept their energy within 0.05 eV. Seven came out lower, by up to 0.4 eV (about 30% of r²SCAN's gap), and four higher, by up to 0.75. Forms in five compositions were relaxed again in cells eight times as large, in r²SCAN at the lower cutoff and with no new search. Some bare vacancies then gave their electrons to the band, and fell by 0.4 to 1.5 eV (30% of r²SCAN's gap or more), so the small cell can hold forms that a film wouldn't. They were all three neutral ones whose filled level lay within 0.3 eV of the conduction edge, three of 13 from there to 0.7, and seven of nine at +1 within 0.6, but none of 13 deeper forms. With electrons kept at the defect, 39 levels moved by 0.05 eV (root mean square; 4% of that gap), and 81 formation energies by 0.06, but 20 others, in which more than five atoms move over 0.5 Å, by 0.18 (15%). At the same structures, 16 r²SCAN levels differed in VASP by 0.04 eV, and 40 formation energies by 0.07 (root mean squares; 3 and 5% of the gap). From each method's conduction edge, 29 levels lay on average 0.57 eV higher in r²SCAN than in the RPA with G₀W₀'s edge, and 0.40 higher in HSE06 (19 and 14% of G₀W₀'s gap). DD-PBE0's and HISS's differed from the RPA's by 2 and 5% of it (root mean squares), though their gaps are 17% wider.", "lab_check": "We found no measured thermodynamic level or formation energy of this defect in an amorphous film, so those and their trends with composition are unchecked. HSE06's gap of amorphous InGaZnO₄ is 21% under measured ones, and DD-PBE0's and HISS's are 8 to 9% over.", "cell": {"atoms": "In24 Ga12 Zn36 O90", "side_Å": 12.56, "film's_density_g/cm³": 6.06}, "site": "cell 6, site 119 (In3Zn), an O that was chosen at random, apart from its cell's others", "that_O_in_the_perfect_film": {"its_metals_(and_how_many_O_each_has)": "In at 2.05 Å (5 O), Zn at 2.16 Å (5 O), In at 2.28 Å (6 O), In at 2.29 Å (6 O)", "Bader_charge_e": -1.27, "electron's_potential_energy_over_the_mean_at_O_eV": 0.33, "atoms_within_3.5_Å_xyz": "O 0.00 0.00 0.00; In 0.25 -1.55 -1.32; Zn 1.70 0.86 1.03; In -1.00 -0.62 1.95; In -0.14 1.75 -1.47; O 0.24 1.15 2.28; O 0.94 0.16 -2.53; Zn -2.64 0.14 -0.54; O -2.00 -1.65 -1.09; O 0.30 -2.35 1.74; O 1.57 2.47 -0.31; O -2.57 0.70 1.35; O -2.02 1.19 -2.18; O 3.14 -0.56 0.78; Zn -1.49 2.29 1.96; O -1.28 3.19 0.20; O 2.02 -2.73 -0.65"}, "cell's_gap_eV": {"r²SCAN": 1.0, "HSE06": 2.11, "DD-PBE0": 2.89, "HISS": 3.0, "HSE06, relaxed": 2.18}, "calculated_static_permittivity_in_the_correction": 14.4, "charges": [{"charge": "+2", "starting_structures": "31, of which 2 went to another place or bonding", "hydrogen_is": "one H on metal and a hydroxyl", "hydrogen": [{"nearest_O_Å": 2.449, "its_metals": "In at 1.78 Å (4 O), In at 2.36 Å (5 O)", "other_H_Å": 3.384, "Bader_charge_e": -0.42}, {"nearest_O_Å": 1.039, "next_O_Å": 1.48, "between_those_O_Å": 2.51, "nearest_O's_metals": "Zn at 2.06 Å (4 O), In at 2.08 Å (5 O), Zn at 2.26 Å (5 O)", "other_H_Å": 3.384, "Bader_charge_e": 0.62}], "from_the_chosen_site_Å": 1.28, "film's_change": {"furthest_move": "O by 0.94 Å", "move_over_0.5_Å": "2 O and 1 In", "bonds_broken": "1 In–O and 1 Ga–O", "bonds_made": "1 In–O"}, "atoms_within_3.5_Å_xyz": "O -1.02 0.67 -1.10; H 0.94 -1.37 0.34; H -0.94 1.37 -0.34; Zn -1.94 -0.89 -0.11; In 0.93 0.87 -1.77; O -1.80 -0.30 1.75; O 1.01 0.04 2.34; O -0.66 2.42 0.66; O 2.29 1.46 -0.14; Zn -0.78 1.35 2.26; In -0.27 -1.68 2.34; Zn 2.62 -0.05 1.30; O -1.22 -2.54 -0.82; In 1.06 -2.60 -0.93; O 1.86 -0.92 -2.18; Zn 1.18 2.94 0.76", "H's_wavenumbers_cm⁻¹": [2342, 1584, 1340, 1144, 715, 556], "formation_energy_eV": {"r²SCAN": 1.75, "HSE06": 1.78, "DD-PBE0": 2.46, "HISS": 2.59, "HSE06, relaxed": 1.84}, "of_which_the_images'_correction_in_r²SCAN_eV": 0.4, "to_add_for_a_free_energy_eV": {"for its O, against 0.2 bar of O₂": {"100 °C": -0.38}, "for its H, against 0.05 bar of H₂": {"100 °C": 0.71}, "note": "Those two gases can't be in equilibrium together. In H₂, water sets a far lower potential for O, which wasn't calculated."}}, {"charge": "+1", "starting_structures": "2, of which 2 gave electrons to the conduction band", "no_form": "r²SCAN found none here, and the hybrids weren't tried."}, {"charge": "0", "starting_structures": "39", "hydrogen_is": "two H on metals", "hydrogen": [{"nearest_O_Å": 2.475, "its_metals": "In at 1.76 Å (4 O), Zn at 1.99 Å (4 O)", "other_H_Å": 2.174, "Bader_charge_e": -0.4}, {"nearest_O_Å": 2.486, "its_metals": "In at 1.82 Å (4 O), Zn at 1.83 Å (4 O)", "other_H_Å": 2.174, "Bader_charge_e": -0.45}], "from_the_chosen_site_Å": 0.11, "film's_change": {"furthest_move": "O by 0.28 Å"}, "H's_wavenumbers_cm⁻¹": [1618, 1522, 1067, 855, 683, 591], "formation_energy_eV": {"r²SCAN": 4.02, "HSE06": 3.77, "DD-PBE0": 3.77, "HISS": 3.93, "HSE06, relaxed": 3.76}, "to_add_for_a_free_energy_eV": {"for its O, against 0.2 bar of O₂": {"100 °C": -0.38}, "for its H, against 0.05 bar of H₂": {"100 °C": 0.62, "250 °C": 0.87}, "note": "Those two gases can't be in equilibrium together. In H₂, water sets a far lower potential for O, which wasn't calculated."}}], "level_(+2/0)_from_the_conduction_edge_eV": {"r²SCAN": 1.13, "HSE06": 0.99, "DD-PBE0": 0.66, "HISS": 0.67, "HSE06, relaxed": 0.96}, "stable_charge_at_the_conduction_edge,_before_any_hop": {"r²SCAN": "+2", "HSE06": "+2", "DD-PBE0": "+2", "HISS": "+2", "HSE06, relaxed": "+2"}, "those_methods_agree_on_it": true, "formation_energy_of_this_site's_vacancy_with_no_H,_before_any_settling_elsewhere,_by_charge_eV": {"+2": {"r²SCAN": 2.19, "HSE06": 2.34, "DD-PBE0": 3.05, "HISS": 3.43, "HSE06, relaxed": 2.36}, "0": {"r²SCAN": 3.15, "HSE06": 2.96, "DD-PBE0": 3.04, "HISS": 3.5, "HSE06, relaxed": 2.92}}, "energy_of_filling_it_from_H₂,_for_each_H,_with_electrons_at_the_conduction_edge_eV": {"from charge 0 to 0": {"r²SCAN": 0.43, "HSE06": 0.4, "DD-PBE0": 0.37, "HISS": 0.21, "HSE06, relaxed": 0.42}, "from charge +2 to 0": {"r²SCAN": 0.91, "HSE06": 0.72, "DD-PBE0": 0.36, "HISS": 0.25, "HSE06, relaxed": 0.7}}, "note_on_the_runs": "A run of rough relaxations has up to four, with the time of all and the steps of the longest.", "run_times": ["rough r²SCAN relaxations of a search, in our DFT code, 23 runs (162 to 163 atoms): 35 to 430 s each on 8 vCPUs (AMD EPYC, Intel Xeon).", "relaxations with a learned potential, and not DFT, 2 runs (163 atoms): 6 to 8 s each on one shared H100.", "r²SCAN relaxation and single point, in our DFT code, 3 runs (162 to 163 atoms): 132 to 235 s each on 8 vCPUs (AMD EPYC).", "single points in HSE06, DD-PBE0, HISS, with the search for lower states, in our DFT code (163 atoms): 962 s on 16 vCPUs (Intel Xeon).", "HSE06 relaxation and single point, in our DFT code (163 atoms): 436 s on 16 vCPUs (AMD EPYC).", "r²SCAN force constants by finite differences, in our DFT code, 3 runs (162 to 163 atoms): 211 to 400 s each on 8 vCPUs (AMD EPYC).", "single points in HSE06, DD-PBE0, HISS, with the search for lower states, in our DFT code, 2 runs (162 to 163 atoms): 36 to 43 s each on one H200.", "HSE06 relaxation and single point, in our DFT code, 2 runs (162 to 163 atoms): 19 to 22 s each on one H200.", "the molecule O₂ in each method, in our DFT code (2 atoms): 46 s on one H200.", "the molecule H₂ in each method, in our DFT code (2 atoms): 46 s on one H200.", "single points in r²SCAN, HSE06, DD-PBE0, HISS, with the search for lower states, in our DFT code (162 atoms): 98 s on one H200.", "single points in HSE06, with the search for lower states, in our DFT code (162 atoms): 36 s on one H200."]}